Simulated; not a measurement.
{"formula": "Cu2NiGeO4", "space_group": "Fmm2", "property": "Bader charges", "method": {"name": "r²SCAN+U (U = 2.4 eV on Ni), with Bader's analysis of the density", "program": "our DFT code", "known_error": "In our tests on over 100 crystals, our DFT code's and VASP's mean charges of an element differed by 0.01 e in the median, and by about 0.3 e at most, in perchlorates, where our DFT code's match a calculation with all the electrons."}, "notes": ["A Bader charge is not an oxidation state: in a salt it's usually smaller, and in an alloy it also counts how the atoms share the space.", "Our own script averages the atoms' charges, and gives any maximum of the density on a bond between two like atoms of a non-metal or metalloid to those atoms.", "Electrons between the atoms, as in an electride, count as an atom's unless the density has a maximum there.", "The remaining notes are on the crystal's structure and ground state.", "r²SCAN binds monovalent Cu in oxides too weakly against divalent Cu and the metal, by about 0.1 eV for each Cu atom in our test against measurement. So it makes Cu₂O unstable against CuO and Cu, though the real one is stable.", "r²SCAN+U can choose the wrong magnetic order, or give one to a crystal that really has none."], "caution": "The crystal's structure or ground state is in some doubt; see the notes after the results.", "values": {"mean_charges_e": {"Cu": 0.74, "Ni": 1.2, "Ge": 2.39, "O": -1.27}, "mean_basin_volumes_Å3": {"Cu": 12.6, "Ni": 10.9, "Ge": 7.7, "O": 12.2}}, "structure": {"cell": {"a": 6.141, "b": 6.515, "c": 9.265}, "sites": [["Cu", "8b", 0.25, 0.25, 0], ["Ni", "4a", 0, 0, 0.2225], ["Ge", "4a", 0, 0, 0.7597], ["O", "8c", 0, 0.2193, 0.6481], ["O", "8d", 0.2441, 0, 0.8617]], "relaxed_in": "r²SCAN+U (U = 2.4 eV on Ni)", "starting_structure": "a calculated one from the Alexandria database"}, "ground_state": {"method": "r²SCAN+U", "program": "our DFT code", "energy_above_hull_meV_per_atom": 217, "magnetic_order": "ferromagnetic", "kind_of_order_is_decided_in_this_method": false}, "notes_on_the_results": {"notes": ["The remaining notes are on the crystal's structure and ground state.", "Another structure of this formula, one built by analogy with a form of Cu₂NiSnO₄, in space group P2/m, lies 210 meV per atom below the crystal.", "The magnetic order is undecided, since the lowest states are too close to rank with confidence.", "The crystal comes out as a metal with its U, which suits insulators: a U favours moments, and an order of charges or orbitals that would open a gap can be missed."]}, "run_times": {"this_property": ["Our DFT code, r²SCAN+U single point with Bader charges (8 atoms, 1,024 k-points, spin-polarised): 55 s on 16 vCPUs (AMD EPYC)."]}}